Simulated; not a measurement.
{"material": "amorphous SiO₂/largely crystalline HfO₂ with an oxide layer of 50% La and 50% Nb, at 10.9×10¹⁴ cations/cm²", "family": "thinner and thicker dipole layers between amorphous silica and largely crystalline hafnia", "design": {"dopant": "La", "codopant": "Nb", "share": 50, "cations": 12}, "added_cations_1e14_per_cm2": {"La": 5.44, "Nb": 5.44}, "method": "Learned potentials made this structure. NEP89 quenched the two films, and PET-MAD relaxed them, and then, with every mass set to 25 u, melted the middle of the stack at 5000 K, held it at 3200 K for 4.5 ps, cooled it to 1400 K in 9 ps and then to 100 K, and relaxed it. r²SCAN at 500 eV (PAW, Γ point, dipole correction) then relaxed it for up to 12 steps, towards 0.12 eV/Å. Atoms tagged 0 stayed where the potentials put them, and those tagged 2 moved as one body. The undoped stacks' and crystalline oxides' values were calculated beforehand in the DFT code, with the same PAW files. A threshold shift is the vacuum step of a blank, which is the same stack with a layer of HfO₂, less this stack's. The blank's layer has as many cations as this one. What HSE06 adds to the blank is taken from a blank with eight. No cell was tested for whether bonds still join the silica to the hafnia.", "check_against_measurements": "At this dose the method failed its check. With La, Al and Y, mean shifts from the blank were 0.37 V off, where predicting no shift gives 0.29, though the three came out in the measured order. From the stack with no layer, which wasn't the check's zero, they were 0.20 V off. The measured values were interpolated or scaled from other doses, and the other elements and quantities are unchecked at this one. Measured with La alone, in other stacks: −55 mV for each 10¹⁴/cm² (Suarez-Segovia et al., IEEE Electron Device Letters), and −0.35 V from a cap of unknown dose (Sato et al., VLSI Symposium 2008). No measured shift was compared for Nb.", "limits": "There is no silicon channel, gate metal or fixed charge, and the layer was put at the interface by hand. The potentials have no explicit long-range electrostatics. PET-MAD's energies favour large dipoles more than r²SCAN's do, so it probably exaggerates differences between layers. The slab's free faces can set its gap. The melt's height is fixed by an assumed volume for each oxide, which the added thickness mostly repeats.", "note": "This is one small glass. Its step scatters from glass to glass by 0.6 to 1.2 V, depending on the layer, so only the mean of many is a prediction. A state's shares are as the DFT code divides it among the atoms, and another division would give other shares.", "zero_of_the_shifts": "The blank only adds HfO₂ to HfO₂, which should shift nothing, yet its vacuum step lies 0.41 ± 0.05 V from that of the stack with no layer, for an unknown cause. So the zero of these shifts is unsure by about that much, and those from the blank were mostly more negative than the measured ones.", "threshold_shift_of_all_cells_V": {"mean": -0.447, "standard_error": 0.075, "cells": 128, "mean_from_the_stack_with_no_layer": -0.037}, "r2SCAN": {"vacuum_step_hafnia_less_silica_eV": -1.058, "slab_gap_eV": 3.111, "highest_filled_state_shares": {"O": 0.95, "Si": 0.0, "Hf": 0.04, "La": 0.0, "Nb": 0.0}, "lowest_empty_state_shares": {"O": 0.32, "Si": 0.01, "Hf": 0.01, "La": 0.04, "Nb": 0.63}, "threshold_shift_V": -0.812, "largest_force_left_eV_per_angstrom": 0.097, "dopants": {"La": {"effective_coordination_number": 5.06, "oxygen_bond_angstrom": 2.402, "share_of_its_oxygens_on_Si": 0.29, "share_of_its_oxygens_on_Hf": 0.43}, "Nb": {"effective_coordination_number": 4.24, "oxygen_bond_angstrom": 1.894, "share_of_its_oxygens_on_Si": 0.25, "share_of_its_oxygens_on_Hf": 0.25}}, "Si_O_Si_bridges": 41, "oxygens_on_one_Si": 14, "O_O_bonds": 0}, "structure_from_the_learned_potentials": {"cell_angstrom": [10.5, 10.5, 31.0], "elements": "O Si Si O Si Si O O O O O O O O Si Si O Si O O Si O Si O O O O O O O O O Si Si Si Si O Si O O O O O O O O O Si Si Si O O Si O Si Si Si O O Si O Si O O O O O O O O Si O O O O Hf O Hf Hf O O Hf O O Hf O O O O O O O O O Hf O O O O Hf Hf O Hf Hf Hf O O Hf O Hf O O Hf Hf Hf O Hf O Hf Hf O Hf O O O O O O O O O O O O Hf O O Hf O O Hf Hf O O O La Nb O O O O O O Nb O O O Nb O Nb La La La O O O O O O O O Nb Nb O O O La O La O", "tags": "001111010100100111101010100001111000001110011111100001000101111000001001212112212111211222221112121212211222212222211212111111122121111222211212111111111111111111111111111111111111", "positions_angstrom": [[3.792, 8.636, 7.597], [7.759, 6.128, 5.864], [9.843, 1.814, 9.641], [9.364, 3.197, 10.308], [10.375, 8.714, 8.825], [1.485, 10.496, 10.838], [2.529, 9.743, 5.668], [4.263, 4.994, 9.795], [0.84, 8.974, 7.471], [9.951, 7.177, 9.02], [9.82, 1.981, 8.0], [0.315, 0.647, 5.98], [0.753, 9.216, 10.122], [5.934, 2.507, 5.574], [5.158, 8.145, 8.338], [7.955, 10.019, 10.098], [7.366, 4.198, 11.814], [3.154, 1.274, 8.978], [6.427, 0.221, 9.909], [5.305, 6.587, 7.956], [2.109, 4.338, 12.916], [7.894, 6.068, 7.475], [4.412, 6.23, 14.047], [7.062, 10.428, 5.528], [2.934, 2.779, 9.519], [6.581, 5.103, 5.416], [7.075, 1.338, 7.726], [5.059, 8.904, 5.291], [7.426, 7.683, 5.455], [5.044, 8.301, 9.929], [10.162, 4.89, 15.881], [8.811, 0.843, 10.442], [7.874, 3.844, 10.333], [0.003, 4.905, 6.003], [1.467, 10.311, 6.753], [2.9, 5.617, 5.797], [6.392, 8.9, 7.596], [5.436, 4.038, 5.881], [3.731, 7.601, 13.486], [1.552, 10.341, 12.442], [6.68, 2.9, 9.701], [0.161, 3.307, 5.85], [8.515, 2.015, 5.677], [5.58, 5.961, 12.862], [4.386, 3.119, 11.787], [0.806, 5.17, 13.277], [0.764, 1.35, 10.255], [6.704, 4.82, 13.133], [6.125, 1.529, 8.968], [7.073, 1.446, 6.107], [10.377, 5.223, 7.602], [4.625, 1.343, 8.305], [3.629, 8.592, 5.961], [8.29, 5.248, 9.67], [6.535, 8.962, 5.957], [9.963, 1.967, 6.38], [4.356, 5.309, 8.221], [2.252, 4.519, 11.332], [9.2, 5.596, 5.282], [3.512, 3.814, 10.602], [3.02, 0.21, 10.232], [2.397, 6.836, 17.443], [8.897, 9.454, 8.858], [1.372, 5.433, 5.329], [4.016, 4.548, 5.21], [2.956, 5.472, 7.423], [5.168, 4.098, 7.497], [2.117, 0.875, 7.827], [7.42, 9.184, 14.514], [3.246, 7.139, 5.389], [9.157, 5.873, 8.455], [7.632, 9.057, 11.334], [4.27, 7.535, 25.79], [0.899, 3.374, 18.043], [0.773, 10.349, 25.745], [6.044, 0.207, 21.669], [7.713, 9.295, 22.133], [0.772, 3.729, 24.255], [4.273, 8.981, 24.268], [2.891, 9.382, 19.896], [6.024, 5.144, 23.773], [2.379, 5.079, 21.662], [6.091, 6.799, 19.895], [2.221, 10.33, 15.041], [4.272, 3.728, 24.257], [3.809, 2.723, 15.522], [3.379, 4.922, 13.763], [6.024, 10.394, 23.783], [0.772, 5.094, 25.73], [7.77, 10.348, 25.744], [7.774, 5.095, 25.73], [2.522, 5.143, 23.774], [7.677, 4.017, 22.037], [7.718, 1.323, 21.69], [2.488, 10.304, 21.655], [7.77, 2.291, 25.786], [5.924, 4.07, 20.127], [7.77, 7.535, 25.789], [4.212, 1.193, 21.291], [6.021, 6.39, 25.36], [0.737, 1.794, 19.25], [4.27, 2.289, 25.788], [0.772, 8.982, 24.27], [7.844, 3.007, 20.159], [6.018, 5.381, 21.634], [2.523, 2.614, 23.973], [9.522, 7.868, 23.978], [7.772, 8.982, 24.269], [9.521, 10.394, 23.788], [7.72, 8.085, 20.406], [6.021, 7.868, 23.977], [2.521, 10.395, 23.786], [9.521, 6.389, 25.36], [9.52, 1.147, 25.369], [2.522, 6.39, 25.36], [0.778, 9.391, 22.216], [9.706, 5.383, 21.72], [0.772, 2.291, 25.785], [9.563, 0.225, 21.631], [6.021, 1.143, 25.367], [4.286, 9.169, 22.122], [9.991, 8.783, 18.365], [0.87, 6.311, 21.184], [2.521, 3.746, 20.19], [0.726, 4.0, 22.261], [0.654, 10.498, 18.318], [4.312, 3.705, 18.046], [9.521, 2.616, 23.974], [4.276, 10.347, 25.742], [9.309, 1.553, 19.762], [4.273, 5.094, 25.73], [4.051, 6.428, 21.45], [7.748, 4.061, 18.316], [0.996, 7.334, 18.161], [4.36, 7.997, 20.255], [9.523, 5.143, 23.773], [6.02, 2.615, 23.974], [7.771, 3.73, 24.256], [2.522, 7.869, 23.978], [4.342, 3.942, 22.083], [4.274, 2.864, 20.095], [2.522, 1.145, 25.368], [9.467, 9.33, 20.284], [0.772, 7.535, 25.789], [2.364, 5.253, 17.012], [1.502, 8.259, 14.09], [9.641, 4.854, 14.208], [5.122, 10.084, 17.441], [7.308, 1.224, 16.595], [9.825, 7.171, 14.152], [9.261, 3.098, 13.925], [5.019, 6.062, 15.502], [1.028, 1.174, 21.144], [6.677, 0.282, 18.048], [2.821, 1.723, 18.422], [1.348, 2.239, 15.838], [7.831, 5.549, 14.017], [4.43, 2.6, 13.733], [5.153, 0.96, 13.549], [2.674, 3.322, 17.16], [5.459, 8.957, 11.93], [7.783, 1.09, 14.404], [2.846, 9.952, 17.449], [7.928, 9.408, 18.249], [8.989, 7.131, 19.158], [6.256, 1.536, 19.486], [7.904, 6.541, 21.699], [2.201, 2.716, 13.291], [5.997, 9.357, 20.138], [2.468, 7.818, 16.147], [10.036, 0.48, 14.318], [8.532, 7.915, 15.322], [1.199, 1.203, 14.344], [3.682, 7.167, 18.422], [6.108, 3.525, 13.97], [9.549, 4.161, 20.193], [5.987, 5.477, 17.654], [9.818, 8.834, 16.318], [9.79, 5.212, 18.113], [7.832, 6.749, 16.562]]}, "structure_after_r2SCAN": {"cell_angstrom": [10.5, 10.5, 31.0], "elements": "O Si Si O Si Si O O O O O O O O Si Si O Si O O Si O Si O O O O O O O O O Si Si Si Si O Si O O O O O O O O O Si Si Si O O Si O Si Si Si O O Si O Si O O O O O O O O Si O O O O Hf O Hf Hf O O Hf O O Hf O O O O O O O O O Hf O O O O Hf Hf O Hf Hf Hf O O Hf O Hf O O Hf Hf Hf O Hf O Hf Hf O Hf O O O O O O O O O O O O Hf O O Hf O O Hf Hf O O O La Nb O O O O O O Nb O O O Nb O Nb La La La O O O O O O O O Nb Nb O O O La O La O", "tags": "001111010100100111101010100001111000001110011111100001000101111000001001212112212111211222221112121212211222212222211212111111122121111222211212111111111111111111111111111111111111", "positions_angstrom": [[3.792, 8.636, 7.597], [7.759, 6.128, 5.864], [9.777, 1.83, 9.638], [9.213, 3.14, 10.394], [10.354, 8.72, 8.787], [1.416, 10.591, 10.759], [2.529, 9.743, 5.668], [4.256, 5.034, 9.794], [0.84, 8.974, 7.471], [9.951, 7.179, 9.029], [9.82, 1.981, 8.0], [0.315, 0.647, 5.98], [0.699, 9.285, 10.081], [5.934, 2.507, 5.574], [5.158, 8.145, 8.338], [7.954, 9.954, 9.998], [7.132, 4.352, 11.728], [3.149, 1.31, 8.957], [6.446, 0.204, 9.888], [5.305, 6.587, 7.956], [1.824, 4.382, 12.68], [7.894, 6.068, 7.475], [4.032, 6.323, 13.838], [7.062, 10.428, 5.528], [2.911, 2.841, 9.387], [6.581, 5.103, 5.416], [7.075, 1.338, 7.726], [5.059, 8.904, 5.291], [7.426, 7.683, 5.455], [5.032, 8.304, 9.912], [9.925, 4.986, 15.592], [8.843, 0.743, 10.389], [7.765, 3.868, 10.331], [0.003, 4.905, 6.003], [1.467, 10.311, 6.753], [2.9, 5.617, 5.797], [6.392, 8.9, 7.596], [5.436, 4.038, 5.881], [3.363, 7.669, 13.246], [1.366, 10.469, 12.356], [6.607, 2.892, 9.702], [0.161, 3.307, 5.85], [8.515, 2.015, 5.677], [5.256, 6.07, 12.697], [4.203, 3.162, 11.729], [0.456, 5.148, 12.935], [0.736, 1.47, 10.216], [6.408, 4.959, 13.025], [6.115, 1.507, 8.966], [7.073, 1.446, 6.107], [10.377, 5.223, 7.602], [4.625, 1.343, 8.305], [3.629, 8.592, 5.961], [8.302, 5.227, 9.657], [6.535, 8.962, 5.957], [9.963, 1.967, 6.38], [4.356, 5.309, 8.221], [2.092, 4.586, 11.115], [9.2, 5.596, 5.282], [3.408, 3.867, 10.512], [2.97, 0.288, 10.23], [1.879, 7.023, 17.187], [8.882, 9.446, 8.715], [1.372, 5.433, 5.329], [4.016, 4.548, 5.21], [2.956, 5.472, 7.423], [5.168, 4.098, 7.497], [2.117, 0.875, 7.827], [6.948, 9.075, 14.098], [3.246, 7.139, 5.389], [9.157, 5.873, 8.455], [7.683, 8.909, 11.161], [3.725, 7.957, 25.449], [0.328, 3.552, 17.761], [0.227, 10.772, 25.404], [5.498, 0.608, 21.328], [7.192, 9.687, 21.776], [0.227, 4.152, 23.914], [3.727, 9.403, 23.927], [2.345, 9.714, 19.603], [5.479, 5.567, 23.433], [1.826, 5.529, 21.318], [5.551, 7.144, 19.612], [1.832, 10.429, 14.872], [3.726, 4.151, 23.917], [3.421, 2.85, 15.379], [3.034, 5.004, 13.59], [5.479, 10.816, 23.443], [0.226, 5.517, 25.389], [7.224, 10.771, 25.404], [7.229, 5.518, 25.39], [1.977, 5.565, 23.434], [7.108, 4.384, 21.727], [7.201, 1.702, 21.425], [1.955, 10.715, 21.315], [7.224, 2.713, 25.445], [5.399, 4.422, 19.807], [7.224, 7.958, 25.448], [3.632, 1.581, 21.028], [5.476, 6.813, 25.019], [0.061, 1.873, 18.768], [3.724, 2.711, 25.448], [0.227, 9.405, 23.93], [7.287, 3.307, 19.888], [5.489, 5.749, 21.326], [1.977, 3.037, 23.632], [8.977, 8.29, 23.638], [7.226, 9.404, 23.928], [8.975, 10.817, 23.448], [7.199, 8.4, 20.113], [5.476, 8.29, 23.636], [1.976, 10.818, 23.445], [8.976, 6.812, 25.02], [8.975, 1.57, 25.028], [1.976, 6.813, 25.019], [0.23, 9.811, 21.885], [9.157, 5.787, 21.352], [0.226, 2.713, 25.444], [9.012, 0.528, 21.288], [5.476, 1.566, 25.026], [3.759, 9.572, 21.786], [9.436, 8.901, 18.063], [0.32, 6.76, 20.91], [2.126, 4.39, 19.719], [0.206, 4.415, 21.898], [0.105, 10.588, 17.869], [3.881, 3.817, 17.756], [8.975, 3.038, 23.634], [3.73, 10.769, 25.401], [8.656, 1.762, 19.365], [3.727, 5.517, 25.39], [3.534, 6.834, 21.21], [7.213, 4.219, 17.99], [0.422, 7.457, 17.815], [3.83, 8.352, 19.987], [8.977, 5.565, 23.432], [5.474, 3.038, 23.633], [7.225, 4.152, 23.915], [1.977, 8.291, 23.637], [3.786, 4.317, 21.757], [3.712, 3.256, 19.836], [1.976, 1.568, 25.027], [8.969, 9.611, 19.944], [0.226, 7.958, 25.448], [1.954, 5.435, 16.806], [1.171, 8.384, 13.768], [9.335, 4.978, 13.954], [4.679, 10.392, 17.134], [7.038, 1.333, 16.521], [9.565, 7.238, 13.96], [8.749, 3.257, 13.781], [4.622, 6.248, 15.3], [0.459, 1.502, 20.68], [6.198, 0.46, 17.914], [2.238, 1.961, 18.247], [0.984, 2.358, 15.633], [7.518, 5.798, 13.847], [4.162, 2.703, 13.674], [4.982, 1.106, 13.586], [2.172, 3.497, 16.969], [5.544, 8.772, 11.966], [7.472, 1.24, 14.338], [2.393, 10.13, 17.191], [7.338, 9.444, 18.048], [8.542, 7.27, 19.063], [5.709, 1.79, 19.291], [7.321, 6.908, 21.468], [1.926, 2.781, 13.084], [5.466, 9.72, 19.813], [1.99, 7.968, 15.874], [9.702, 0.644, 13.995], [8.084, 7.878, 14.996], [0.884, 1.309, 14.122], [3.101, 7.492, 18.188], [5.801, 3.728, 13.92], [8.977, 4.448, 19.911], [5.466, 5.663, 17.444], [9.139, 9.006, 16.023], [9.228, 5.381, 17.789], [7.474, 6.794, 16.368]]}, "run_times": ["melt and quench of 2 cells with the learned potential PET-MAD, 64 runs (180 atoms): 2,250 to 5,180 s each on 4 vCPUs (AMD EPYC, Intel Xeon).", "r²SCAN relaxation, 128 runs (180 atoms): 137 to 967 s each on 16 vCPUs (AMD EPYC, Intel Xeon).", "HSE06 single point, 4 runs (180 atoms): 591 to 1,078 s each on 16 vCPUs (AMD EPYC, Intel Xeon)."]}